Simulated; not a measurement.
{"formula": "AgPd2S4", "space_group": "Fd-3m", "property": "optical response and colour of a metal", "method": {"name": "r²SCAN", "program": "dft", "known_error": "In our tests on 21 metals, its reflectance near 633 nm missed the measured one by 4 percentage points in the median, but by 19 to 28 in copper, TiN and AuAl₂, and in an earlier test by 38 in VN."}, "notes": ["The spectrum is that of independent particles, without local fields or spin–orbit coupling. The free electrons' damping isn't calculated, but taken as 0.1 eV. The transitions between bands are smeared by 0.1 eV, and their lifetimes, which would smooth peaks and dips, are left out.", "A reflectance is a flat surface's at normal incidence, and the colour is that of its mirror reflection in daylight. They and ε are means over polarisations. The film is free-standing and has that mean ε, and the sunlight is AM1.5G. The sphere is far smaller than the wavelength, and a value for a range is a mean over photon energy. The dip is the lowest clear local minimum from 390 to 750 nm, and its place is only rough.", "The lowest plasmon is taken as the first energy at which ε₁ rises through zero with an ε₂ under 2, or under 5 if that zero is sharp. The strongest peak of energy loss can lie far higher. Over 8 eV ε₁ often grazes zero, so the plasmon can be many eV wide, and another zero could have counted. Its energy hasn't been tested against measurement."], "values": {"unscreened_plasma_energy_of_free_electrons_eV": 2.8, "lowest_plasmon_eV": 19.56, "interband_onset_eV": null, "reflectance_percent": {"450 nm": 47, "550 nm": 51, "633 nm": 46, "650 nm": 45}, "permittivity_at_633_nm": {"ε1": 8.5, "ε2": 17}, "dip_in_reflectance": {"wavelength_nm": 490, "reflectance_percent": 43}, "interband_ε2": {"0.5 eV": 28, "0.75 eV": 9.3, "1 eV": 4.2, "1.25 eV": 9.4, "1.5 eV": 19, "2 eV": 19, "3 eV": 13, "5 eV": 3.2}, "colour_CIELAB": {"L*": 76, "a*": 1, "b*": 4, "C*": 4}, "sunlight_absorbed_by_an_opaque_piece_percent": 53, "daylight_through_a_10_nm_film_percent": 27, "absorption_of_a_small_sphere_in_water_um2_per_um3": {"400 to 700 nm": 16, "700 to 1350 nm": 5.3}, "mean_interband_ε2_from_800_to_2500_nm": 11}, "structure": {"origin_choice": 2, "cell": {"a": 10.252}, "sites": [["Ag", "8a", 0.125, 0.125, 0.125], ["Pd", "16d", 0.5, 0.5, 0.5], ["S", "32e", 0.2647, 0.2647, 0.2647]], "relaxed_in": "r²SCAN", "starting_structure": "a calculated one from the Alexandria database"}, "ground_state": {"method": "r²SCAN", "program": "dft", "energy_above_hull_meV_per_atom": 67, "magnetic_order": "none"}, "notes_on_the_results": {"notes": ["The mean ε₁ first rises through zero at 0.93 eV, but with an ε₂ of 5.8 that is too damped to count as a plasmon. The lowest zero that is sharp, or has little loss, is the plasmon at 19.56 eV.", "Up to 8 eV, the mean ε₂ of the transitions between bands has local peaks of 21 at 2.1 eV, 4.4 at 4.4 eV and 4.2 at 5.4 eV. It is already over 1 at 0.3 eV, the lowest energy that is looked at, so no onset is given. A clear window, in which it stays under 1 just above the plasmon, is looked for only where the plasmon lies under 5 eV.", "Between 0.5 and 5 eV, a small sphere of it in water absorbs with its most prominent peak at 3.88 eV, where its cross-section for each volume is 95 μm² per μm³ and ε is −2.1 + 3.8i. The sphere's plasmon needs ε₁ near −3.5 and a small ε₂."]}, "run_times": {"this_property": ["r²SCAN single point with independent-particle optics (14 atoms, 6×6×6 k-mesh, 180 bands, k·p interpolation between the k-points): 61 s on 4 vCPUs (Intel Xeon)."]}}